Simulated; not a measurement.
{"formula": "Gd2(CN2)NCl", "space_group": "Cmmm", "property": "refractive index and optical absorption", "method": {"name": "r²SCAN by independent particles, moved to HSE06's gap, without excitons, local fields, phonons or spin–orbit coupling", "program": "dft", "known_error": "We have no test on magnets, and in our tests on 54 other crystals with direct gaps over 1.2 eV, it missed the refractive index measured below the gap by 3% on average."}, "notes": ["The onsets share the error of HSE06's gap. In our tests on 150 semiconductors to which it gave 1 to 4 eV, HSE06 missed the measured gap by 0.3 eV on average, and was up to about 1 eV too narrow in ionic ones.", "The remaining notes are on the crystal's structure and ground state.", "The gap in r²SCAN is typically 20 to 30% too narrow, by our tests.", "r²SCAN can choose the wrong magnetic order, or give one to a crystal that really has none."], "caution": "The crystal's structure or ground state is in some doubt; see the notes after the results.", "structure": {"cell": {"a": 9.221, "b": 13.072, "c": 3.744}, "sites": [["Gd", "4g", 0.2136, 0, 0], ["Gd", "4j", 0, 0.366, 0.5], ["C", "4e", 0.25, 0.25, 0], ["N", "4h", 0.3442, 0, 0.5], ["N", "8p", 0.17, 0.3246, 0], ["Cl", "4j", 0, 0.1229, 0.5]], "relaxed_in": "r²SCAN", "starting_structure": "a calculated one, made by putting other elements into a structure from the Materials Project or the Crystallography Open Database and relaxing it with the learned potential PET-OMat"}, "values": {"refractive_index_at_long_wavelengths": 2.2, "electronic_permittivity": 4.83, "refractive_index_at_589_nm": 2.28, "refractive_index_at_589_nm_by_polarisation": {"along a": 2.27, "along b": 2.35, "along c": 2.21}, "birefringence_at_long_wavelengths": 0.129, "birefringence_at_589_nm": 0.14, "abbe_number": 20, "onset_of_direct_absorption_at_1_per_μm_eV": 3.6, "onset_above_band_gap_eV": 0.75, "onset_of_direct_absorption_at_10_per_μm_eV": 4.26, "direct_absorption_at_589_nm_per_μm": 0, "efficiency_of_an_ideal_solar_cell_0.5_μm_thick_by_direct_absorption_percent": 1.3}, "ground_state": {"method": "r²SCAN", "program": "dft", "energy_above_hull_meV_per_atom": 0, "magnetic_order": "antiferromagnetic", "kind_of_order_is_decided_in_this_method": false}, "notes_on_the_results": {"notes": ["Every transition is moved up by 0.69 eV, which makes the least direct gap 2.85 eV, as in HSE06. That is also its band gap.", "The transition across r²SCAN's least direct gap is weak: its Kane energy 2|p|²/m is 0.02 eV, as a mean over polarisations (0.00 along a, 0.00 along b and 0.05 along c). The first transition at that point whose mean Kane energy is 1 eV or more lies 0.74 eV higher.", "Direct absorption that is under 1 per μm, but can still matter in a thick piece, begins at the least direct gap of 2.85 eV.", "Some polarisation reaches 1 per μm at 3.40 eV, and at 3.77 eV all of them do, a spread of 0.37 eV. By axis, it is first reached at 3.77 eV along a, 3.58 eV along b and 3.40 eV along c. In between, the strongest absorption falls back to 0.84 per μm, at 3.50 eV.", "Up to 10 eV, the mean ε₂, smoothed by 0.1 eV, has peaks of 4.3 at 5.0 eV, 5.7 at 6.6 eV, 5.6 at 7.9 eV and 5.1 at 9.0 eV.", "Sunlight (AM1.5G) offers 2.7 mA/cm² above the band gap of 2.85 eV, of which a film 500 nm thick on a mirror, with no reflection at its front, absorbs 0.6. With only the radiative loss of a perfect absorber with that gap, a film's efficiency would be 1.3%.", "In a magnet one shift for all transitions is crude, and those within an ion's own shell, which colour many such crystals, are missing. Local fields, which are strong in a molecule or a molecular ion, would lower the index most along its bonds, and can halve the birefringence. r²SCAN misplaces the f levels of Gd, so the transitions from or to them are unreliable.", "The remaining notes are on the crystal's structure and ground state.", "The magnetic order is undecided, since the lowest states are too close to rank with confidence."]}, "run_times": {"this_property": ["HSE06 single point with band energies (28 atoms, 3×3×3 k-mesh, bands at 6 k-points, spin-polarised): 3.2 min on 16 vCPUs (Intel Xeon).", "r²SCAN single point with independent-particle optics (28 atoms, 96 k-points, 48-point k-mesh for the optics, 313 bands, k·p interpolation between the k-points, spin-polarised): 4.2 min on 16 vCPUs (Intel Xeon).", "r²SCAN single point with independent-particle optics (28 atoms, 96 k-points, 1 k-point for the optics, 138 empty bands, spin-polarised): 96 s on 16 vCPUs (Intel Xeon).", "Together these used 2.4 vCPU-hours."]}}